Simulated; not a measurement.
{"formula": "LiBi2PdO6", "space_group": "R3", "property": "magnetic ground state among collinear orders", "method": {"name": "r²SCAN", "program": "dft", "known_error": "On insulators without a U in our tests, it told rightly whether a magnet has a net moment or is an antiferromagnet in 124 of 135, missed measured ordered moments by 0.4 μB on average, and gave an order to 9 of 22 that really have none. Its competing phases and elements may have used any of our builds. Put on one zero, their energies agreed within 0.13 meV per atom in nine of ten, but about one magnetic run in fifty ended in another state."}, "notes": ["The moments are spins alone, and a site's is that within a sphere whose radius is about 0.4 of its atom's shortest bond.", "A label such as Bi1 counts that element's sites, in the structure's order.", "The values with spin–orbit coupling rest on a further run, with no atom moved and the spins started along c. All the others leave it out."], "caution": "Some of these results are doubtful; see the notes after them.", "values": {"magnetic_order": "antiferromagnetic", "kind_of_order_is_decided_in_this_method": true, "net_moment_μB_per_formula_unit": 0.0, "site_moments_μB": {"Bi1": [0.08, -0.08], "Pd": [0.08, -0.08], "O1": [0.05, -0.05], "O2": [0.16, -0.16]}, "with_spin_orbit": {"sizes_of_spin_moments_μB": {"O": {"from": 0.05, "to": 0.16}}}, "without_it_on_the_same_k_points": {"sizes_of_spin_moments_μB": {"O": {"from": 0.05, "to": 0.16}}}, "list_of_orders": [{"order": "the ground state's order (spins opposed in none of the O2–O2 pairs at 2.71 Å and all at 4.74 Å)", "energy_meV_per_magnetic_atom": -11.8}, {"order": "spins opposed in 2/3 of the O2–O2 pairs at 2.71 Å and 2/3 at 4.74 Å", "energy_meV_per_magnetic_atom": -4.5}, {"order": "parallel spins", "energy_meV_per_magnetic_atom": 0}, {"order": "spins opposed in 2/3 of the O2–O2 pairs at 2.71 Å and 1/3 at 4.74 Å", "energy_meV_per_magnetic_atom": 0.1}]}, "structure": {"cell": {"a": 5.553, "c": 14.082}, "sites": [["Li", "3a", 0, 0, 0], ["Bi", "3a", 0, 0, 0.2227], ["Bi", "3a", 0, 0, 0.7359], ["Pd", "3a", 0, 0, 0.5207], ["O", "9b", 0.007, 0.417, 0.7802], ["O", "9b", 0.0299, 0.6172, 0.2746]], "relaxed_in": "r²SCAN", "starting_structure": "a calculated one from the Alexandria database"}, "ground_state": {"method": "r²SCAN", "program": "dft", "energy_above_hull_meV_per_atom": 59}, "notes_on_the_results": {"notes": ["By their coarse meshes of k-points, the list's energies can be several meV off.", "Spins are parallel out to 5.55 Å, and opposed in all of the Pd–Pd pairs at 5.68 Å and in all at 7.95 Å. The spins form alternating (001) layers, 4.7 Å apart.", "This is the lowest state found from seven collinear starts. The list's distances and energies, per Pd, are from rougher runs with fewer k-points, on the structure relaxed from parallel spins. With the full k-points, and relaxed only where that promised a gain, this state lies 11.8 meV per Pd below parallel spins. Relaxing this order promised next to no gain, so its structure is the one to which the parallel start relaxed. The list leaves out the state without moments, which lies at +58. In the list, the state at 0 is a metal.", "In r²SCAN, a gap as narrow as this crystal's is often half the real one, or less."]}}